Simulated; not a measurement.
{"formula": "PuCI", "space_group": "C2/m", "property": "relaxed structure and formation energy", "method": {"name": "r²SCAN+rVV10", "program": "dft", "known_error": "On compounds of Pa to Cm in our tests, with or without rVV10, it missed over 50 measured formation enthalpies by 0.07 to 0.08 eV per atom and 147 volumes by 2.2% on average."}, "notes": ["A learned potential took the relaxation's first steps, and DFT finished it. No distortion of lower symmetry was looked for, except any that an order of spins or orbitals brings, so the crystal may be unstable against one.", "The values with spin–orbit coupling rest on a further run, with no atom moved and the spins started along c. All the others leave it out. With Pa to Cm we haven't tested the coupling's effect on the formation energy against measurement, and it can differ much between functionals and between programs.", "The hull is built from a list of measured and predicted phases of these elements, in the same method. Most of those were relaxed by a learned potential and then loosely by DFT, which in a few left the potential's cell as it was.", "In our tests the cohesive energies of Th to Cm missed by up to 1 eV per atom.", "The density takes Pu's mass number as 244.", "Our list of phases has no other structure of this formula, so none was compared.", "A partly filled 5f shell has several states in r²SCAN, and a calculation can end in one that is up to 0.1 eV per atom above the lowest, with another gap and another ranking of the magnetic orders. In our tests, r²SCAN's volumes for metals with moments on plutonium ran from 6% too small to 10% too large.", "The moments on plutonium are the spins alone, without the orbital moment, which opposes the spin and is usually as large or larger. The real moments on plutonium, and their order, may be quite different, and in many such metals they vanish. With five 5f electrons plutonium's real moment is about 1 μB at most, and with six it is zero, so a larger spin here doesn't mean a larger real moment.", "Plutonium has no stable isotope, so this crystal is radioactive.", "Its two gaps alone don't show whether spin–orbit coupling has inverted the bands.", "Without a U, r²SCAN+rVV10 can turn an insulating oxide or halide with moments into a metal.", "r²SCAN+rVV10 can give a metal moments that are too large, or that the real one lacks, and can choose the wrong order."], "caution": "Some of these results are doubtful; see the notes after them.", "values": {"formation_energy_eV_per_atom": -0.882, "energy_above_hull_meV_per_atom": 0, "cohesive_energy_eV_per_atom": 5.17, "band_gap_eV": 0.0, "states_at_fermi_level_per_eV_per_atom": 0.19, "unenhanced_sommerfeld_coefficient_mJ_per_K2_per_mol_of_atoms": 0.46, "density_g_per_cm3": 8.66, "volume_Å3_per_atom": 24.47, "magnetic_order": "antiferromagnetic", "kind_of_order_is_decided_in_this_method": true, "net_moment_μB_per_formula_unit": 0.0, "formation_energy_with_spin_orbit_eV_per_atom": -0.878, "band_gap_with_spin_orbit_eV": 0.11, "dimensions_of_bonding": 2, "is_polar": false, "nearest_neighbours_Å": {"C–C": 1.34, "Pu–C": 2.35, "Pu–I": 3.12}, "neighbours": {"Pu": "5 C (1 at 2.35, 2 at 2.65 and 2 at 2.69 Å) and 3 I (2 at 3.12 and 1 at 3.21 Å)", "C": "1 C at 1.34 Å and 5 Pu (1 at 2.35, 2 at 2.65 and 2 at 2.69 Å)", "I": "3 Pu (2 at 3.12 and 1 at 3.21 Å)"}, "shortest_distances_of_other_pairs_Å": {"Pu–Pu": 3.46}, "lowest_mixture_of_other_formulas": [{"formula": "Pu4C2I5", "space_group": "C2/m", "share_of_atoms": 0.733, "formation_energy_eV_per_atom": -1.082, "structure_is_from": "Alexandria"}, {"formula": "PuC2", "space_group": "C2/m", "share_of_atoms": 0.2, "formation_energy_eV_per_atom": -0.26, "structure_is_from": "the Materials Project"}, {"formula": "C", "share_of_atoms": 0.067}], "energy_above_that_mixture_meV_per_atom": -36}, "structure": {"cell": {"a": 7.121, "b": 3.84, "c": 10.757, "beta": 93.42}, "sites": [["Pu", "4i", 0.1424, 0, 0.1361], ["C", "4i", 0.4257, 0, 0.0355], ["I", "4i", 0.1735, 0, 0.6625]], "relaxed_in": "r²SCAN+rVV10", "before_relaxation": {"source": "a calculated one from the Open Quantum Materials Database", "space_group": "C2/m", "cell": {"a": 7.193, "b": 3.925, "c": 11.238, "beta": 93.02}, "sites": [["Pu", "4i", 0.1363, 0, 0.1237], ["C", "4i", 0.4203, 0, 0.0289], ["I", "4i", 0.1826, 0, 0.6857]]}}, "notes_on_the_results": {"notes": ["One compound that might be among its lowest competing phases, Pu₇C₃I₁₀ (structure by analogy, space group P-1, with 40 atoms in its primitive cell), went uncalculated, so the energy above the hull may be too low.", "The states at the Fermi level are averaged over about 0.1 eV. Its bands overlap so little that this average may be what gives it most of them, so they and the Sommerfeld coefficient are only rough.", "Through its 5 C and 3 I, Pu shares faces with 3 Pu, and edges with 8 Pu.", "The strongest bonds, judged by their lengths, form layers, and the shortest contact between those is I–I at 4.16 Å.", "The formation energy is relative to distorted δ-Pu (not its usual form, antiferromagnetic in r²SCAN+rVV10, unlike the real metal), graphite and solid I₂.", "Any gap is under 0.05 eV, as the valence and conduction bands touch or nearly do. DFT can miss strong correlation in the 5f bands of plutonium, so the real states at the Fermi level may be quite different."]}, "run_times": {"relaxation_and_ground_state": ["The learned potential PET-OMat, first guess at the structure, which DFT may not use (6 atoms): 6 s on 4 vCPUs (Intel Xeon).", "r²SCAN+rVV10 single point (6 atoms, 60 k-points, spin-polarised): 87 s on 4 vCPUs (Intel Xeon).", "r²SCAN+rVV10 single point, 16 runs (spin-polarised): from 15 s (6 atoms, 240 k-points, light settings) to 8.3 min (6 atoms, 588 k-points) on 16 vCPUs, summing to 21 min.", "r²SCAN+rVV10 relaxation, 7 runs (spin-polarised): from 2.1 min (12 atoms, 392 k-points, 2 steps) to 8.5 min (6 atoms, 288 k-points, 11 steps) on 16 vCPUs, summing to 41 min.", "r²SCAN+rVV10 relaxation (6 atoms, 676 k-points, spin-polarised, 4 steps): 6.5 min on 32 vCPUs (Intel Xeon).", "r²SCAN+rVV10 single point with band energies, 2 runs (12 atoms, 392 k-points, spin-polarised): 1.9 min (bands at 22 k-points) and 3.5 min (bands at 270 k-points) on 16 vCPUs (Intel Xeon).", "r²SCAN+rVV10 single point with density of states (12 atoms, 60 k-points, 480-point k-mesh for the density of states, spin-polarised): 76 s on 16 vCPUs (Intel Xeon).", "r²SCAN+rVV10+SOC single point with density of states (12 atoms, 60 k-points, 480-point k-mesh for the density of states): 9.9 min on 16 vCPUs (Intel Xeon).", "r²SCAN+rVV10+SOC single point with band energies, 2 runs (12 atoms, 60 k-points): 4.0 min (bands at 12 k-points) and 33 min (with a search for the band edges over many further k-points) on 16 vCPUs (Intel Xeon).", "Together these used 34 vCPU-hours."]}}